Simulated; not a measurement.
{"formula": "GaAlAs2", "space_group": "P-4m2", "property": "point defect", "of": {"defect": "Si on Al's site"}, "method": {"name": "DD-RSH-CAM supercell at one k-point, with the atoms relaxed from where r²SCAN left them after a search in PBEsol, and corrected for its size, with r²SCAN's changes of energy in a larger supercell of 96 atoms", "program": "VASP 6.6.1, with our DFT code for the band gap and the permittivities, and pydefect 0.10.1 for the correction", "known_error": "Seventeen donors' levels were 0.19 eV from measured ones on average, but the six deeper than 0.1 eV were 0.4 off and the worst 1.7; those tests had no larger supercell and no relaxation in the hybrid."}, "notes": ["Charges from +1 to −1 were calculated, in a supercell of 48 atoms whose images lie 10.6 Å apart. There, at one mean-value k-point, away from Γ, VASP relaxed nine defect structures with PBEsol, and then, with r²SCAN, the best at each charge that the defect held. A relaxation stops, often at its first step in the second functional, once it is predicted to gain under 4 meV more in the first or 8 meV in the second, and that gain is counted. One that runs out of steps may have up to 50 meV left. The size correction (after Kumagai and Oba) uses a static permittivity of 11.7 to 11.8 by axis.", "A DX centre isn't ruled out, since the search has missed that deep state of charge −1 in other such donors. Only the nearest neighbours are listed, so longer bonds may be left out.", "A shallow level's depth isn't the hybrid's own, since the model takes its mass and permittivity from the study in r²SCAN.", "The remaining notes are on the crystal's structure and ground state.", "The gap in r²SCAN is typically 20 to 30% too narrow, by our tests."], "caution": "Some of these results are doubtful; see the notes after them.", "values": {"host_band_gap_eV": 2.01, "stable_charges": [1, 0], "transition_levels": [{"charges": "+1/0", "above_valence_band_eV": 1.99, "below_conduction_band_eV": 0.02, "kind": "shallow donor"}]}, "structure": {"cell": {"a": 4.013, "c": 5.668}, "sites": [["Ga", "1a", 0, 0, 0], ["Al", "1c", 0.5, 0.5, 0.5], ["As", "2g", 0, 0.5, 0.2507]], "relaxed_in": "r²SCAN", "starting_structure": "an ordered model of a disordered alloy, made by putting other elements into a structure from the Materials Project or the Crystallography Open Database and relaxing it with the learned potential PET-OMat"}, "ground_state": {"method": "r²SCAN", "program": "our DFT code", "energy_above_hull_meV_per_atom": 4, "magnetic_order": "none"}, "notes_on_the_results": {"notes": ["VASP then relaxed the perfect cell and three of the defect's structures in DD-RSH-CAM, on the same lattice. The perfect cell's atoms moved by up to 0.02 Å, which gained 0.01 eV, and the defect's structures were given the same moves beforehand. The valence-band top is the perfect cell's highest level, moved by r²SCAN's step from its k-point to the true top. The gap of 2.01 eV is DD-RSH-CAM's by our DFT code on r²SCAN's structure, plus the 0.01 eV by which relaxing widened it at the cell's k-point. DD-RSH-CAM's share of exact exchange falls from 100% at short range to 10% at long range, which is the inverse of the crystal's electronic permittivity, and is half way between at 0.4 Å.", "With r²SCAN, VASP also relaxed the states that are stable or nearly so in a larger supercell, of 96 atoms whose images lie 13.9 Å apart, and corrected them likewise. That changed their energies by 0.00 eV at +1. DD-RSH-CAM wasn't run in that cell, and its energies at those charges are given the same changes.", "As the Fermi level rises through the gap, the defect's charge goes from +1 to 0. (+1/0) is shallow: no deeper state of its electron was found, and a hydrogen-like model with a calculated band mass of 0.17 free-electron masses binds it by roughly 0.017 eV. No negative state was found to be stable in the gap (though the crossing (+1/−1) lies only 0.11 eV inside the conduction band).", "Counting from the valence-band top, the study from r²SCAN's energies, in HSE06's gap of 1.8 eV, has (+1/0) shallow, about 0.017 eV from the conduction-band bottom by a hydrogen-like model.", "At a charge of +1, it has 4 As at 2.38 Å, where Al had 4 As at 2.45 Å.", "At a charge of −1 it can rearrange, but the best such structure that was found misses being stable by 0.24 eV where it comes nearest: it has 3 As at 2.40 Å and 1 Al at 2.85 Å, where Al had 4 As at 2.45 Å, and lies 1.4 Å off the site.", "The defect's own relaxation in DD-RSH-CAM gained 0.00 eV at +1, 0.01 eV at 0 and 0.02 eV at −1.", "Another form of this crystal is 1 meV per atom lower, so this one may be unstable to a distortion that this supercell can't hold."]}, "run_times": {"this_property": ["Our DFT code, r²SCAN DFPT permittivity and Born charges with their ground state (4 atoms, 150 k-points, 968-point k-mesh for the density and further k-points of its own for the field's response): 30 s on 4 vCPUs (AMD EPYC).", "Our DFT code, RPA@r²SCAN dielectric matrix at one q-point with its ground state (4 atoms, 4 k-points, 819 empty bands, 150 eV screening cutoff): 9 s on 4 vCPUs (AMD EPYC).", "Our DFT code, DD-RSH-CAM single point (4 atoms, 245 k-points): 17 s on 16 vCPUs (AMD EPYC).", "Our DFT code, DD-RSH-CAM's screened stand-in single point with band energies (4 atoms, 245 k-points, bands at 2 k-points): 36 s on 16 vCPUs (AMD EPYC).", "Our DFT code, r²SCAN single point (4 atoms, 96 k-points): 5 s on 4 vCPUs (AMD EPYC).", "Our DFT code, HSE06 single point with band energies (4 atoms, 245 k-points, bands at 2 k-points): 21 s on 16 vCPUs (AMD EPYC).", "Our DFT code, r²SCAN single point with band energies (4 atoms, 245 k-points, bands at 4 k-points): 5 s on 4 vCPUs (AMD EPYC).", "Our DFT code, r²SCAN DFPT Γ-point phonons, permittivity and Born charges with their ground state (4 atoms, 150 k-points, 968-point k-mesh for the density and further k-points of its own for the field's response): 52 s on 4 vCPUs (AMD EPYC).", "pydefect, finite-size charge corrections, 12 runs: 2 to 3 s each on 4 vCPUs, summing to 25 s.", "Its runs, timed or not, include those on the perfect crystal, and the semilocal search for the defect's structures."]}}